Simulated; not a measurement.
{"formula": "CeInSn2Br8", "space_group": "P2/m", "property": "magnetic ordering temperature, exchange couplings and magnons", "method": {"name": "r²SCAN+U (U = 1 eV on Ce) fit to collinear orders' energies, with a classical Monte Carlo", "program": "The DFT code and UppASD 6.0.2", "known_error": "Our tests had too few crystals with such spins to give its error."}, "notes": ["These values belong to the calculated collinear order, which may well not be the real one, and another order would have others.", "The couplings are from the energies of collinear orders, with the relaxed crystal held. 12 runs were made, in cells of up to 24 atoms. The k-meshes have 12 points.", "The Curie–Weiss temperature is much rougher than an ordering temperature, and can have the wrong sign where couplings compete.", "With the same couplings, quantum spins S would have mean-field and Curie–Weiss temperatures (S + 1)/S times as large as these classical ones.", "With a U the couplings and magnons may still be too strong. Classical spins order too low, which can hide that in the temperature.", "The remaining notes are on the crystal's structure and ground state.", "In our tests on UO₂, CeO₂ and CeF₃, the gap in r²SCAN+U was about 1 to 3 eV too narrow (against the measured gaps in Chen and Kaltsoyannis, J. Phys. Chem. C 126, 11426, 2022; Lukens et al., Chemical Science, 2023; and Itoh et al., Journal of Luminescence, 2009).", "r²SCAN+U can choose the wrong magnetic order, or give one to a crystal that really has none."], "caution": "Some of these results are doubtful; see the notes after them.", "structure": {"cell": {"a": 6.874, "b": 9.069, "c": 7.213, "beta": 91.01}, "sites": [["Ce", "1a", 0, 0, 0], ["In", "1b", 0, 0.5, 0], ["Sn", "2l", 0.5, 0.2563, 0.5], ["Br", "2m", 0.2422, 0, 0.6678], ["Br", "2n", 0.2719, 0.5, 0.635], ["Br", "4o", 0.2519, 0.2299, 0.1572]], "relaxed_in": "r²SCAN+U (U = 1 eV on Ce)", "starting_structure": "a calculated one from the Alexandria database"}, "values": {"curie_temperature_K": null}, "ground_state": {"method": "r²SCAN+U", "program": "dft", "energy_above_hull_meV_per_atom": 55, "magnetic_order": "ferromagnetic", "kind_of_order_is_decided_in_this_method": false}, "notes_on_the_results": {"notes": ["The fit is too poor for any of the figures below to be given as a value. Such a misfit comes from couplings of more than two spins, from orbitals that are filled differently in different orders, or from longer couplings than could be fitted.", "They are fitted to E = −Σ J e·e over pairs of unit vectors, so a positive J favours parallel spins. There are 3 couplings, out to 9.1 Å, which take in those of longer bonds. Of the couplings, 2 are too small to tell from none, and taken as none. The fit misses the energies by 0.02 meV per spin, where those energies span 0.06 meV per spin. The spins are Ce 1.0 μB, by the orders' net moments. Spin–orbit coupling is left out, and the functional describes the f moments of Ce badly, so what follows may be far from the truth.", "The chief couplings in meV, each with the first atom's number of such neighbours: Ce–Ce −0.02 (2 at 6.87 Å).", "All of one atom's couplings add up to: Ce −0.03 meV.", "Cooled in UppASD, the model ends in a spiral or canted state, 0.04 meV per spin below this order. In that state the Ce–Ce pairs at 6.87 Å that are parallel in this order have a mean cosine of −1.00. The gain is under twice what the fit misses its own energies by, so it doesn't show which state is really lower.", "In a classical Monte Carlo (UppASD) it is disordered even at a twenty-fifth of the 0.13 K of mean field, so no ordering temperature or magnons are given. Its couplings of over a twentieth of the strongest join the spins only into chains. The Curie–Weiss temperature is −0.13 K for these classical spins.", "The remaining notes are on the crystal's structure and ground state.", "The magnetic order is undecided, since the lowest states are too close to rank with confidence."]}, "run_times": {"this_property": ["r²SCAN+U single point, 12 runs (24 atoms, 12 k-points, spin-polarised): 12 to 81 s each on 16 vCPUs, summing to 8.5 min.", "UppASD, classical Heisenberg Monte Carlo temperature scan with the model's ground state (1 spin and 1 coupling per cell, supercells of some thousands of spins): 13 s on 16 vCPUs (AMD EPYC).", "Together these used 2.3 vCPU-hours."]}}